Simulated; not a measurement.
{"property": "core-level binding energies and their shifts (XPS)", "surface": "bare RuAl(110)", "species": "CoCp2 (bis(cyclopentadienyl)cobalt), adsorbed whole. 1 of its C is bonded to 2 Ru of the surface; its Co is bonded to 2 Al and 2 Ru of the surface; 4 of its C are each bonded to 1 Ru of the surface; 1 of its H is bonded to 1 Ru of the surface; 1 of its C is bonded to 1 Al and 1 Ru of the surface. Within the adsorbate 4 Co–C bonds opened.", "structure_from": "r²SCAN+rVV10 in our DFT code relaxed it, after a search with a learned potential. It's the lowest structure found in which the adsorbate stays whole, but the search also met a lower product of a reaction. In that functional it lies at -2.53 eV from the clean slab and the free adsorbate.", "series": ["Core levels after adsorption of compounds of Co on bare RuAl(110), changing the ligands", "Core levels after adsorption of the compounds MCp2 on bare RuAl(110), changing the central atom M", "Core levels after adsorption of CoCp2 on bare silicides and aluminides, changing the compound"], "slab": "The slab was cut from the bulk crystal, with 4 atomic layers. The lowest 2 are held at the bulk's places. Here its cell has 32 Ru, 32 Al, Co, 10 C and 10 H in all, on 1.00 nm², which makes 1.00 of the added species per nm².", "definition": "A binding energy is the energy that takes one electron out of that atom's core shell, with the other electrons relaxed and the nuclei held, as in the main line of an X-ray photoelectron spectrum (XPS). It counts from the Fermi level. For a shift from a gas, the clean face's work function is added. A shift is this line less the other, so that a positive one is a higher binding energy. Its initial-state part is the change in the depth of the shell's Kohn–Sham level without a hole, and its final-state part is the rest, which is negative where the hole is better screened. Satellites, multiplets and vibrations are left out.", "method": "Plane-wave PAW DFT in VASP 6.6.1, in r²SCAN, RPBE and PBEsol, all on that one structure, with a cutoff of 450 eV, real-space projectors, Gaussian smearing of 0.15 eV, a Γ-centred 3×3 mesh, and the Coulomb kernel cut off across the vacuum. The PAW files are Ru, Al_GW, Co, C and H. Each energy is the difference of two self-consistent total energies, with and without the hole (ΔSCF). The hole is spherical and has no spin, and the rest of the core is frozen. The runs are spin-polarised, with a free moment. The electron goes to the Fermi level. Our own classical correction, for a charge and its mirror image with the calculated dipole, takes out the repulsion of the hole's periodic images. Where a run lost the species' moment, it was started again with a moment held at first and then freed, and the lower state is used, unless that start failed or strongly magnetised the slab. Charges are Bader's, from critic2, and count the hole's own. They're only a rough guide to a shift, since a hole makes its atom's basin swell, and the border between two atoms of one element moves easily. So a species' gain of Bader electrons overstates what the hole draws from the slab, most of all where its atom is bonded to the surface. A bond here is a distance within about 0.4 Å of the sum of two covalent radii.", "scale": "The calculation gives only differences, so each functional is made to match one measured line of each element, which no shift depends on: Co 2p3/2 at 778.06 eV from the Fermi level in CoTe₂ (as given by Shelke et al., 2025); C 1s at 290.84 eV in CH4 gas (as given by Wang and Chong, 2025); Ru 3d5/2 at 280 eV from the Fermi level in ruthenium (as given by the X-Ray Data Booklet); Al 2p3/2 at 72.7 eV from the Fermi level in aluminium (as given by Preobrajenski et al., 2021).", "known_errors": "Our lab check was on faces of metals, clean and with atoms or small molecules. r²SCAN missed 19 measured shifts of the substrate's own top atoms by 0.07 eV on average, or 20% of their mean size (RPBE by 0.06 eV and PBEsol by 0.06 eV), and by 0.1 at most, and had the right sign in 15 of the 15 of 0.2 eV or more. It missed 34 binding energies by 0.20 eV on average, or 0.05% (RPBE by 0.26 eV and PBEsol by 0.27 eV), and by 0.7 at most. In a change of those from one species or surface to another it missed by 0.29 eV, or 23% of the changes' mean size. That met our own marks. It had no case like this one, with such a species on this sort of substrate, so these values' errors may be larger. A transition metal's own line in a compound is less sure: r²SCAN missed 6 measured shifts of Ti, Cr, Fe and Co between gases by 0.45 eV on average, or 18% (HSE06 by 0.30 eV). The scale of Co, Ru and Al is set in a metallic crystal, and carries over to other materials less well. On such scales r²SCAN's binding energies of gases were off from measurements by -0.1 to +0.1 eV for Sn, -1.2 to -0.3 eV for Ti, -1.1 to -0.3 eV for Cr, +0.3 to +0.4 eV for Fe and +0.2 to +0.9 eV for Co (at most 0.3%), and no other element was tested. A distance between such a line and another element's has that error too, and shifts between like compounds should be surer. On the molecules by which we chose the PAW files, r²SCAN's shifts differed on average from those of all-electron PySCF, whose whole core relaxes, by 0.04 eV for Co (5%; 2 molecules; 0.17 eV in the final-state part alone), 0.05 eV for C (1%; 10 molecules; 0.03 eV in the final-state part alone), 0.34 eV for Ru (5%; 3 molecules; 0.07 eV in the final-state part alone) and 0.15 eV for Al (6%; 6 molecules; 0.09 eV in the final-state part alone). In tests on Al, Cu or Ru, a line moved by 0.02 eV on average and 0.07 at most with the holes twice as far apart, at the same coverage (6 holes, in PBEsol); by 0.01 eV on average and 0.02 at most with a finer k-mesh (6 holes, in PBEsol); by 0.04 eV on average and 0.14 at most with a cutoff of 600 eV and exact projectors (6 holes, in r²SCAN). At the top of a tall species the holes' distance moved one by 0.11 eV. No thicker slab of a metal was tested. No shift of a surface species from a free molecule was checked against measurements, and such a one also has the error of the face's vacuum level. The lines are for this coverage, and include the field of the species in the other cells. In three PBEsol tests outside metals, a quarter of the coverage moved a line by 0.14 to 0.37 eV, or 14 to 27% of the species' change to the vacuum level. A line also depends on its structure: bonds 0.02 Å shorter moved one molecule's Hf 4f by 0.22 eV.", "doubts_on_the_structure": ["It counts as whole, but has 5 Co–C bonds stretched by over 18%, and so has gone part of the way to a reaction."], "not_calculated": "The lines of 1 further sort of atom in or beside the species.", "substrate": {"about": "Its own lines are of a hole in a supercell of 128 atoms of the bulk crystal, at the slab's calculated lattice. The scales' crystals have lattices of their own, so even a pure metal's line can differ a little from the one that sets its scale.", "binding_energy_eV": {"Ru 3d5/2": {"r²SCAN": 278.67, "RPBE": 278.71, "PBEsol": 278.68}, "Al 2p3/2": {"r²SCAN": 71.62, "RPBE": 71.71, "PBEsol": 71.67}}, "clean_face's_work_function_eV": {"r²SCAN": 4.75, "RPBE": 4.58, "PBEsol": 4.8}, "work_function_with_the_species_in_r²SCAN_eV": 3.73}, "lines": [{"line": "Co 2p3/2", "atom": "Co1", "which_is": "Co in CoCp2, bonded to 5 C, and to 2 Al and 2 Ru of the surface", "atoms_like_it_with_itself": 1, "bond_lengths_ang": {"C": [1.97, 2.01, 2.15, 2.15, 2.21], "surface Al": [2.42, 2.49], "surface Ru": [2.66, 2.68]}, "height_over_the_clean_face's_outermost_heavy_atom_ang": 1.9, "binding_energy_eV": {"r²SCAN": null, "RPBE": null, "PBEsol": null}}, {"line": "C 1s", "atom": "C2", "which_is": "C in CoCp2, bonded to H and 2 C, and to 2 Ru of the surface", "atoms_like_it_with_itself": 1, "bond_lengths_ang": {"H": [1.22], "C": [1.47, 1.47], "surface Ru": [2.13, 2.53]}, "height_over_the_clean_face's_outermost_heavy_atom_ang": 1.9, "binding_energy_eV": {"r²SCAN": 284.77, "RPBE": 284.78, "PBEsol": 284.9}, "shifts": [{"from": "free CH4's C bonded to 4 H", "eV": {"r²SCAN": -1.32, "RPBE": -1.48, "PBEsol": -1.14}, "initial-state_part_in_r²SCAN_eV": 3.17, "final-state_part_in_r²SCAN_eV": -4.49}], "in_r²SCAN": {"bader_charge_without_and_with_the_hole_e": [-0.27, -1.11], "species'_gain_of_bader_electrons_with_the_hole": 0.91, "correction_for_the_hole's_images_already_included_eV": 0.0}}, {"line": "C 1s", "atom": "C3", "which_is": "C in CoCp2, bonded to H and 2 C, and to Ru and Al of the surface", "atoms_like_it_with_itself": 1, "bond_lengths_ang": {"H": [1.09], "C": [1.45, 1.5], "surface Ru": [2.3], "surface Al": [2.31]}, "height_over_the_clean_face's_outermost_heavy_atom_ang": 2.0, "binding_energy_eV": {"r²SCAN": 284.07, "RPBE": 284.11, "PBEsol": 284.23}, "shifts": [{"from": "free CH4's C bonded to 4 H", "eV": {"r²SCAN": -2.02, "RPBE": -2.15, "PBEsol": -1.82}, "initial-state_part_in_r²SCAN_eV": 2.32, "final-state_part_in_r²SCAN_eV": -4.34}], "in_r²SCAN": {"bader_charge_without_and_with_the_hole_e": [-0.35, -1.26], "species'_gain_of_bader_electrons_with_the_hole": 0.85, "correction_for_the_hole's_images_already_included_eV": 0.0}}, {"line": "C 1s", "atom": "C4", "which_is": "C in CoCp2, bonded to H and 2 C, and to Ru of the surface", "atoms_like_it_with_itself": 3, "bond_lengths_ang": {"H": [1.09], "C": [1.46, 1.47], "surface Ru": [2.18]}, "height_over_the_clean_face's_outermost_heavy_atom_ang": 2.3, "binding_energy_eV": {"r²SCAN": 283.91, "RPBE": 283.96, "PBEsol": 284.07}, "shifts": [{"from": "free CH4's C bonded to 4 H", "eV": {"r²SCAN": -2.18, "RPBE": -2.3, "PBEsol": -1.97}, "initial-state_part_in_r²SCAN_eV": 2.05, "final-state_part_in_r²SCAN_eV": -4.23}], "in_r²SCAN": {"bader_charge_without_and_with_the_hole_e": [-0.11, -1.16], "species'_gain_of_bader_electrons_with_the_hole": 0.91, "range_of_the_like_atoms'_initial-state_shifts_from_this_one_eV": [-0.26, 0.01], "correction_for_the_hole's_images_already_included_eV": 0.0}}, {"line": "C 1s", "atom": "C5", "which_is": "C in CoCp2, bonded to H, 2 C and Co, and to Ru of the surface", "atoms_like_it_with_itself": 1, "bond_lengths_ang": {"H": [1.08], "C": [1.45, 1.48], "Co": [2.21], "surface Ru": [2.27]}, "height_over_the_clean_face's_outermost_heavy_atom_ang": 2.5, "binding_energy_eV": {"r²SCAN": 284.15, "RPBE": 284.2, "PBEsol": 284.32}, "shifts": [{"from": "free CH4's C bonded to 4 H", "eV": {"r²SCAN": -1.95, "RPBE": -2.06, "PBEsol": -1.72}, "initial-state_part_in_r²SCAN_eV": 2.18, "final-state_part_in_r²SCAN_eV": -4.13}], "in_r²SCAN": {"bader_charge_without_and_with_the_hole_e": [-0.2, -1.17], "species'_gain_of_bader_electrons_with_the_hole": 0.91, "correction_for_the_hole's_images_already_included_eV": -0.01}}, {"line": "C 1s", "atom": "C6", "which_is": "C in CoCp2, bonded to H, 2 C and Co", "atoms_like_it_with_itself": 4, "bond_lengths_ang": {"H": [1.08], "C": [1.42, 1.46], "Co": [2.15]}, "height_over_the_clean_face's_outermost_heavy_atom_ang": 3.2, "binding_energy_eV": {"r²SCAN": 283.9, "RPBE": 283.93, "PBEsol": 284.05}, "shifts": [{"from": "free CH4's C bonded to 4 H", "eV": {"r²SCAN": -2.2, "RPBE": -2.33, "PBEsol": -1.99}, "initial-state_part_in_r²SCAN_eV": 2.04, "final-state_part_in_r²SCAN_eV": -4.24}], "in_r²SCAN": {"bader_charge_without_and_with_the_hole_e": [-0.17, -1.22], "species'_gain_of_bader_electrons_with_the_hole": 0.9, "range_of_the_like_atoms'_initial-state_shifts_from_this_one_eV": [-0.22, 0.14], "correction_for_the_hole's_images_already_included_eV": -0.01}}, {"line": "Ru 3d5/2", "atom": "Ru7", "which_is": "surface Ru bonded to 6 Al and 4 Ru, and to 2 C and Co of the species", "atoms_like_it_with_itself": 2, "bond_lengths_ang": {"Al": [2.58, 2.61, 2.63, 2.67, 2.71, 2.75], "Ru": [2.92, 2.99, 3.13, 3.15], "species C": [2.18, 2.53], "species Co": [2.66]}, "height_over_the_clean_face's_outermost_heavy_atom_ang": 0.2, "binding_energy_eV": {"r²SCAN": 279.03, "RPBE": 279.05, "PBEsol": 279.03}, "shifts": [{"from": "the substrate's own line", "eV": {"r²SCAN": 0.37, "RPBE": 0.34, "PBEsol": 0.35}, "initial-state_part_in_r²SCAN_eV": 0.49, "final-state_part_in_r²SCAN_eV": -0.12}], "in_r²SCAN": {"bader_charge_without_and_with_the_hole_e": [-1.21, -1.14], "correction_for_the_hole's_images_already_included_eV": 0.0}}, {"line": "Al 2p3/2", "atom": "Al8", "which_is": "surface Al bonded to 6 Ru and 3 Al, and to Co of the species", "atoms_like_it_with_itself": 2, "bond_lengths_ang": {"Ru": [2.5, 2.55, 2.57, 2.59, 2.63, 2.63], "Al": [2.88, 2.89, 2.95], "species Co": [2.42]}, "height_over_the_clean_face's_outermost_heavy_atom_ang": 0.0, "binding_energy_eV": {"r²SCAN": 71.64, "RPBE": 71.75, "PBEsol": 71.73}, "shifts": [{"from": "the substrate's own line", "eV": {"r²SCAN": 0.02, "RPBE": 0.04, "PBEsol": 0.06}, "initial-state_part_in_r²SCAN_eV": 0.18, "final-state_part_in_r²SCAN_eV": -0.16}], "in_r²SCAN": {"bader_charge_without_and_with_the_hole_e": [1.85, 0.38], "range_of_the_like_atoms'_initial-state_shifts_from_this_one_eV": [0.0, 0.29], "correction_for_the_hole's_images_already_included_eV": 0.0}}, {"line": "Ru 3d5/2", "atom": "Ru9", "which_is": "surface Ru bonded to H, 6 Al and 4 Ru, and to C of the species", "atoms_like_it_with_itself": 1, "bond_lengths_ang": {"H": [1.79], "Al": [2.58, 2.59, 2.59, 2.6, 2.62, 2.66], "Ru": [2.95, 2.99, 3.03, 3.03], "species C": [2.13]}, "height_over_the_clean_face's_outermost_heavy_atom_ang": 0.1, "binding_energy_eV": {"r²SCAN": 278.88, "RPBE": 278.91, "PBEsol": 278.88}, "shifts": [{"from": "the substrate's own line", "eV": {"r²SCAN": 0.21, "RPBE": 0.2, "PBEsol": 0.2}, "initial-state_part_in_r²SCAN_eV": 0.22, "final-state_part_in_r²SCAN_eV": -0.01}], "in_r²SCAN": {"bader_charge_without_and_with_the_hole_e": [-1.56, -1.45], "correction_for_the_hole's_images_already_included_eV": 0.0}}, {"line": "Ru 3d5/2", "atom": "Ru10", "which_is": "surface Ru bonded to 6 Al and 4 Ru, and to 2 C of the species", "atoms_like_it_with_itself": 1, "bond_lengths_ang": {"Al": [2.55, 2.57, 2.59, 2.63, 2.68, 2.69], "Ru": [2.85, 3.06, 3.08, 3.13], "species C": [2.19, 2.23]}, "height_over_the_clean_face's_outermost_heavy_atom_ang": 0.2, "binding_energy_eV": {"r²SCAN": 279.01, "RPBE": 279.03, "PBEsol": 279.01}, "shifts": [{"from": "the substrate's own line", "eV": {"r²SCAN": 0.34, "RPBE": 0.33, "PBEsol": 0.32}, "initial-state_part_in_r²SCAN_eV": 0.33, "final-state_part_in_r²SCAN_eV": 0.01}], "in_r²SCAN": {"bader_charge_without_and_with_the_hole_e": [-1.39, -1.31], "correction_for_the_hole's_images_already_included_eV": 0.0}}], "agreement_of_the_functionals": {"shifts_whose_sign_they_agree_on": 8, "shifts_whose_sign_they_disagree_on": 0, "other_shifts_within_0.1_eV_of_zero_in_one_or_more": 1, "their_mean_span": "0.20 eV, or 17% of the shifts' mean size"}, "clean_face's_top_atoms'_binding_energies_in_r²SCAN_eV": ["Ru bonded to 6 Al and 4 Ru, 0.0 Å deep: 278.53", "Al bonded to 6 Ru and 4 Al, 0.0 Å deep: 71.71", "Al bonded to 8 Ru and 6 Al, 2.1 Å deep: 71.68", "Ru bonded to 8 Al and 6 Ru, 2.1 Å deep: 278.81"], "structure": {"about": "In Å, with z along the outward normal. The atoms with lines are numbered, and the rest of the species and the slab's nearest atoms follow.", "cell_ang": [[11.907, 0.0, 0.0], [-5.954, 8.42, 0.0], [0.0, 0.0, 21.0]], "atoms": ["Co1 0.00 0.00 0.00", "C2 -1.94 -1.76 0.01", "C3 0.89 3.31 0.10", "C4 -0.74 -2.52 0.38", "C5 0.26 2.11 0.62", "C6 0.00 -1.69 1.33", "Ru7 -0.05 -2.10 -1.64", "Al8 1.50 0.01 -1.91", "Ru9 -3.03 -2.08 -1.79", "Ru10 3.02 2.09 -1.71", "C 1.32 1.13 0.92", "C 2.38 3.10 0.13", "C 2.60 1.71 0.45", "H 1.39 0.69 1.92", "H -0.65 2.20 1.21", "H 0.48 4.27 0.39", "H 3.01 3.89 0.53", "H 3.52 1.39 0.92", "C -0.82 -0.61 1.73", "C -1.91 -0.54 0.83", "H -0.77 -3.59 0.53", "H 0.91 -2.01 1.81", "H -0.63 0.07 2.55", "H -2.72 0.17 0.87", "H -3.00 -2.35 -0.02", "Ru -0.04 2.12 -1.63", "Al 1.46 4.20 -1.95", "Al -1.59 0.07 -1.92", "Ru 2.92 0.01 -3.97", "Ru -0.05 0.04 -3.94", "Al 4.41 4.21 -1.99", "Ru 2.86 -2.17 -1.89", "Al 4.37 -0.08 -1.87", "Al 1.37 -4.24 -1.89", "Al -4.52 0.03 -1.90", "Al -1.52 -2.08 -3.92", "Al -4.54 -2.08 -3.99", "Al 4.38 2.12 -4.01", "Al 1.44 2.12 -3.89", "Al 1.41 -2.09 -3.97", "Ru 5.86 2.07 -1.92", "Ru -5.98 -2.07 -1.88", "Ru -3.04 -4.18 -3.98", "Ru -3.04 0.01 -3.98", "Al 4.41 -4.19 -1.90", "Ru -0.05 -4.20 -3.99", "Ru 2.88 -6.26 -1.87"]}, "run_times": ["the ground state of a slab in VASP, in PBEsol and then RPBE and then r²SCAN (85 atoms): 3,792 s on 16 vCPUs (AMD EPYC).", "the ground state of a slab in VASP, in r²SCAN and then RPBE and then PBEsol (85 atoms): 3,396 s on 16 vCPUs (AMD EPYC).", "a core hole of a slab in VASP, in PBEsol and then RPBE and then r²SCAN, 10 runs (85 atoms): 2,368 to 4,185 s each on 16 vCPUs (AMD EPYC, Intel Xeon)."]}